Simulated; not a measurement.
{"formula": "RuAs2", "space_group": "Pnnm", "property": "relaxed structure and ground state", "method": {"name": "B3LYP", "program": "dft", "in_general": "The crystal is relaxed with density functional theory in a plane-wave PAW code, using B3LYP, a hybrid functional that was fitted to molecules, with a fifth of exact exchange, with spin. DFT starts from a learned potential's guess (PET-MAD or PET-OMat) where that lies near the starting structure, and from the starting structure too where the guess goes far. A few collinear magnetic orders are tried wherever a moment survives, and the relaxation keeps the starting symmetry unless such an order lowers it. All this is at 0 K, for perfectly ordered crystals, without zero-point energy, spin–orbit coupling, a Hubbard U or long-range dispersion forces. Here r²SCAN relaxes each crystal first and searches its magnetic orders. B3LYP then relaxes it again on a coarser k-mesh, and its energy is corrected to the usual mesh by the change that r²SCAN shows between the two. In HSE06, where we tested it, that leaves an error of about 2 meV per atom in an insulator, and up to 20 in a metal. Where both functionals give a crystal no moments and a gap of over 0.15 eV, and r²SCAN shows that the coarser mesh displaces its structure, that is corrected in the same way."}, "values": {"volume_Å3_per_atom": 17.46, "density_g_per_cm3": 7.96, "formation_energy_eV_per_atom": -0.431, "band_gap_eV": 1.32, "least_direct_gap_eV": 1.9, "magnetic_order": "none"}, "structure": {"cell": {"a": 5.477, "b": 6.278, "c": 3.046}, "sites": [["Ru", "2a", 0, 0, 0], ["As", "4g", 0.1715, 0.368, 0]], "relaxed_in": "B3LYP", "starting_structure": "a measured one from the Crystallography Open Database", "before_relaxation": {"space_group": "Pnnm", "cell": {"a": 5.428, "b": 6.183, "c": 2.968}, "sites": [["Ru", "2a", 0, 0, 0], ["As", "4g", 0.17, 0.3666, 0]]}}, "measured": ["Measured at an unlisted temperature: a = 5.428 Å, b = 6.183 Å and c = 2.968 Å (Acta Chemica Scandinavica A 31, 253, 1977; COD 9009914). The relaxed volume is 5.2% larger. In the measured cell, the relaxed fractional coordinates put every atom within 0.02 Å of its measured place."], "notes_on_the_results": {"notes": ["Relaxed RuAs₂: space group Pnnm, 6 atoms in the primitive cell, 17.46 Å³ per atom, 7.96 g/cm³", "Neighbours: Ru has 6 As (2 at 2.49 and 4 at 2.50 Å) and 2 Ru at 3.05 Å [RuAs₆ octahedron, angles 75 to 105°]. As has 3 Ru (1 at 2.49 and 2 at 2.50 Å) and 1 As at 2.50 Å.", "Formation energy: −0.431 eV per atom, from hcp Ru (space group P6_3/mmc) and grey As (space group R-3m).", "Magnetism: no moments. No lower state with moments came from a search in r²SCAN, or from a start with high spins in B3LYP.", "r²SCAN had relaxed the crystal to 16.86 Å³ per atom.", "Band gap (B3LYP): 1.32 eV, indirect, from a point near k = (0.5, 0.5, 0.15) to a point near k = (0, 0, 0.25). The least direct gap is 1.90 eV, at a point near k = (0, 0.25, 0.25). On this structure r²SCAN's gap is 0.56 eV, and its least direct gap is 0.90 eV. Here k is in the reciprocal axes of the conventional cell."]}, "run_times": {"this_calculation": ["r²SCAN single point, 5 runs (6 atoms): from 3 s (72 k-points) to 6 s (384 k-points) on 4 vCPUs (AMD EPYC), summing to 26 s.", "r²SCAN relaxation (6 atoms, 168 k-points, 6 steps): 7 s on 4 vCPUs (AMD EPYC).", "B3LYP single point, 3 runs (6 atoms): from 7 s (72 k-points) to 17 s (72 k-points, spin-polarised) on 16 vCPUs (AMD EPYC), summing to 34 s.", "B3LYP single point (6 atoms, 72 k-points, spin-polarised): 40 s on 16 vCPUs (AMD EPYC).", "B3LYP relaxation (6 atoms, 72 k-points, 6 steps): 45 s on 16 vCPUs (Intel Xeon).", "r²SCAN single point with band energies, 3 runs (6 atoms, 216 k-points): from 4 s (bands at 27 k-points) to 8 s (bands at 206 k-points) on 4 vCPUs (AMD EPYC), summing to 16 s.", "B3LYP single point with band energies (6 atoms, 180 k-points, bands at 8 k-points): 21 s on 16 vCPUs (AMD EPYC).", "Together these used 41 vCPU-minutes."]}}